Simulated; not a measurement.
{"formula": "La2Cu2In", "space_group": "Cmmm", "property": "plasma frequency and Fermi velocity", "method": {"name": "r²SCAN", "program": "The DFT code and BoltzTraP2 26.3.1", "known_error": "In our tests on 28 metals, its plasma frequencies missed the measured ones by 13% in the median and were mostly too high, most of all in the magnets Fe and FeSn, at 1.7 and 2.6 times the measured."}, "notes": ["BoltzTraP2 interpolated the bands from 735 irreducible k-points. The sums over the Fermi surface are at 300 K, without spin–orbit coupling. The plasma frequency is Drude's, unscreened. All electrons are taken to have one mean free path λ, which isn't calculated. Correlations that make electrons heavier are left out."], "structure": {"cell": {"a": 4.429, "b": 14.462, "c": 3.813}, "sites": [["La", "4i", 0, 0.1315, 0], ["Cu", "4j", 0, 0.2963, 0.5], ["In", "2c", 0.5, 0, 0.5]], "relaxed_in": "r²SCAN", "starting_structure": "a calculated one from the Alexandria database"}, "values": {"plasma_frequency_eV": 3.85, "rms_fermi_velocity_1e5_m_per_s": 4.3, "resistivity_times_mean_free_path_1e-16_ohm_m2": 15.1, "lowest_plasma_frequency_eV": 3.0, "highest_plasma_frequency_eV": 4.32, "resistivity_times_mean_free_path_along_best_axis_1e-16_ohm_m2": 12.7, "resistivity_times_mean_free_path_along_worst_axis_1e-16_ohm_m2": 21.2}, "ground_state": {"method": "r²SCAN", "program": "dft", "energy_above_hull_meV_per_atom": 6, "magnetic_order": "none"}, "notes_on_the_results": {"notes": ["The plasma frequency is 4.32 eV along c, 4.11 along a and 3.00 along b, with a root mean square of 3.85. On their own k-mesh, these sums have 0.75 states per eV and atom at the Fermi level.", "The resistivity times λ is 12.7 × 10⁻¹⁶ Ω m² along c, 13.8 along a and 21.2 along b, with a harmonic mean of 15.1."]}, "run_times": {"this_property": ["r²SCAN single point with band energies, 4 runs (5 atoms, 384 k-points): from 14 s (bands at 116 k-points) to 21 s (bands at 320 k-points) on 4 vCPUs, summing to 74 s.", "r²SCAN single point with band energies (5 atoms, 384 k-points, bands at 735 k-points): 9 s on 16 vCPUs (AMD EPYC).", "BoltzTraP2, band interpolation and Boltzmann transport, 3 runs (5 atoms, 5 bands): from 4 s (116 irreducible k-points) to 6 s (735 irreducible k-points) on 4 vCPUs (Intel Xeon), summing to 14 s.", "Together these used 8.3 vCPU-minutes."]}}